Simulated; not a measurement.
{"formula": "PbTaSe2", "space_group": "P-6m2", "property": "relaxed structure and ground state", "method": {"name": "revPBE+D3", "program": "dft", "in_general": "The crystal is relaxed with density functional theory in a plane-wave PAW code, using revPBE+D3, with spin. That is revPBE, a GGA functional, with the D3(BJ) correction for dispersion forces. DFT starts from a learned potential's guess (PET-MAD or PET-OMat) where that lies near the starting structure, and from the starting structure too where the guess goes far. A few collinear magnetic orders are tried wherever a moment survives, and the relaxation keeps the starting symmetry unless such an order lowers it. All this is at 0 K, for perfectly ordered crystals, without zero-point energy, spin–orbit coupling or a Hubbard U."}, "structure": {"cell": {"a": 3.404, "c": 9.323}, "sites": [["Pb", "1a", 0, 0, 0], ["Ta", "1d", "1/3", "2/3", 0.5], ["Se", "2g", 0, 0, 0.3206]], "relaxed_in": "revPBE+D3", "starting_structure": "a measured one from the Crystallography Open Database", "before_relaxation": {"space_group": "P-6m2", "cell": {"a": 3.44, "c": 9.35}, "sites": [["Pb", "1a", 0, 0, 0], ["Ta", "1d", "1/3", "2/3", 0.5], ["Se", "2g", 0, 0, 0.31]]}}, "values": {"volume_Å3_per_atom": 23.4, "density_g_per_cm3": 9.69, "formation_energy_eV_per_atom": -0.675, "band_gap_eV": 0.0, "magnetic_order": "none"}, "measured": ["Measured at an unlisted temperature: a = 3.440 Å and c = 9.350 Å (Physica B and C (Netherland) 99, 121, 1980; COD 1537921). The relaxed volume is 2.4% smaller. In the measured cell, the relaxed fractional coordinates put every atom within 0.10 Å of its measured place. One Pb atom's 2 nearest Se in the measured crystal lie at a mean of 2.90 Å, and in the relaxed one the same atoms lie at a mean of 2.99 Å. Either the calculation or the measurement may be at fault, since published coordinates are often much less sure than the cell."], "notes_on_the_results": {"notes": ["Relaxed PbTaSe₂: space group P-6m2, 4 atoms in the primitive cell, 23.40 Å³ per atom, 9.69 g/cm³", "Neighbours: Pb has 2 Se at 2.99 Å (180° apart) and 6 Pb at 3.40 Å. Ta has 6 Se at 2.58 Å and 6 Ta at 3.40 Å [TaSe₆ trigonal prism]. Se has 3 Ta at 2.58 Å and 1 Pb at 2.99 Å.", "DFT ends in this structure both from the starting structure and from a learned potential's guess.", "Formation energy: −0.675 eV per atom, from fcc Pb (space group Fm-3m), bcc Ta (space group Im-3m) and trigonal Se (space group P3_121).", "Magnetism: no moments. No lower state came from starting with parallel spins.", "Band gap (revPBE+D3): none, so it is a metal. The density of states at the Fermi level, averaged over about 0.1 eV, is 0.46 per eV per atom."]}, "run_times": {"this_calculation": ["revPBE+D3 single point, 5 runs (4 atoms): from 5 s (400 k-points, light settings) to 7 s (400 k-points, spin-polarised, light settings) on 4 vCPUs (AMD EPYC), summing to 32 s.", "revPBE+D3 relaxation, 3 runs (4 atoms): from 6 s (192 k-points, 5 steps) to 24 s (2,800 k-points, 6 steps) on 4 vCPUs (AMD EPYC), summing to 39 s.", "revPBE+D3 single point with band energies (4 atoms, 720 k-points, bands at 184 k-points): 11 s on 4 vCPUs (AMD EPYC).", "s-dftd3, D3 dispersion energies at several volumes (4 atoms): 1 s on 4 vCPUs (Intel Xeon).", "Together these used 5.5 vCPU-minutes."]}}